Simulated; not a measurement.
{"formula": "GaAl3O6", "space_group": "R-3", "property": "core-level shift in X-ray photoemission", "of": {"line": "O 1s", "reference": "IrO₂, in space group 136"}, "method": {"name": "r²SCAN without spin–orbit coupling, with a core electron taken out of one atom in a supercell of 80 atoms, and the valence electrons relaxed (ΔSCF). Our own script subtracts the reference crystal's result", "program": "VASP 6.6.1, with our DFT code and pydefect 0.10.1 for a charged supercell's images", "known_error": "In our tests on 16 lines of oxides with a gap, 11 shifts were 0.4 to 1.5 eV above the measured ones, by 1.1 on average, and the others, which were Ti's and those of the narrow-gap Bi₂O₂Se, were up to 0.8 below them."}, "notes": ["The hole leaves the supercell charged. The screening part includes a correction of +0.71 eV for its periodic images, with the electrons' permittivity of 3.2 to 3.3 that our DFT code gives in r²SCAN.", "Counted from the valence band's top, as the known error's measurements of such crystals are too, a shift tells as much of that top as of the atom's charge. Counted from the Fermi level, as most spectra are, the line would lie higher by up to that top's real distance from the conduction band. The top is r²SCAN's, whose error differs between kinds of state, so a small shift between two crystals with unlike tops may be the functional's.", "The sites of O are numbered as the structure lists them, and a value without a site is the mean over its atoms.", "A positive shift is a higher binding energy than the reference's. The initial-state part is from the level's depth in the ground state, and the screening part is positive where the hole is screened less well than in the reference. Satellites, vibrations and surfaces are left out.", "The level's depth is from the crystal's own cell, and the screening part from two runs of the supercell with the same settings, with the hole and without. There the hole's atom is a species of its own, and the others may have softer PAW files.", "The reference was calculated at its measured structure.", "The remaining notes are on the crystal's structure and ground state.", "The gap in r²SCAN is typically 20 to 30% too narrow, by our tests."], "structure": {"cell": {"a": 4.816, "c": 26.233}, "sites": [["Ga", "6c", 0, 0, 0.0722], ["Al", "6c", 0, 0, 0.1751], ["Al", "6c", 0, 0, 0.3246], ["Al", "6c", 0, 0, 0.4272], ["O", "18f", 0.0011, 0.3114, 0.1259], ["O", "18f", 0.0115, 0.7051, 0.3746]], "relaxed_in": "r²SCAN", "starting_structure": "an ordered model of a disordered alloy, made by putting other elements into a structure from the Materials Project or the Crystallography Open Database and relaxing it with the learned potential PET-OMat"}, "values": {"binding_energy_from_the_valence_band_top_eV": 528.61, "binding_energy_shift_eV": -1.39, "initial_state_part_eV": -3.91, "screening_part_eV": 2.52, "binding_energy_from_the_valence_band_top_by_site_eV": {"O1": 528.51, "O2": 528.71}, "binding_energy_shift_by_site_eV": {"O1": -1.49, "O2": -1.29}, "initial_state_part_by_site_eV": {"O1": -4.03, "O2": -3.79}, "screening_part_by_site_eV": {"O1": 2.54, "O2": 2.49}, "counted_from": "the valence band's top", "reference_counted_from": "the Fermi level"}, "ground_state": {"method": "r²SCAN", "program": "our DFT code", "energy_above_hull_meV_per_atom": 13, "magnetic_order": "none"}, "run_times": {"this_property": ["Our DFT code, r²SCAN DFPT permittivity and Born charges with their ground state (20 atoms, 50 k-points, 50-point k-mesh for the density and further k-points of its own for the field's response): 8 s on 16 vCPUs (AMD EPYC).", "pydefect, image-charge correction: 2 s on 4 vCPUs (AMD EPYC).", "Its runs, timed or not, include those on its reference."]}}